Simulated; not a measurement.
{"formula": "BaSiF6", "space_group": "R-3m", "property": "point defect", "of": {"defect": "P on Si's site"}, "method": {"name": "HSE06 supercell at one k-point, with the atoms held where r²SCAN left them after a search in PBEsol, and corrected for its size", "program": "VASP 6.6.1, with our DFT code for the band gap and the permittivities, and pydefect 0.10.1 for the correction", "known_error": "Twenty donors' levels were 0.13 eV from measured ones on average, but the eight deeper than 0.1 eV were 0.3 off and the worst 1.2."}, "notes": ["Charges from +1 to −1 were calculated, in a supercell of 64 atoms whose images lie 9.5 Å apart. There, at one mean-value k-point, away from Γ, VASP relaxed ten defect structures with PBEsol, and then, with r²SCAN, the best at each charge that the defect held. A relaxation stops, often at its first step in the second functional, once it is predicted to gain under 4 meV more in the first or 8 meV in the second, and that gain is counted. One that runs out of steps may have up to 50 meV left. The size correction (after Kumagai and Oba) uses a static permittivity of 7.1 to 7.4 by axis.", "Only the nearest neighbours are listed, so longer bonds may be left out.", "The remaining notes are on the crystal's structure and ground state.", "The gap of a halide in r²SCAN is typically 25 to 35% too narrow, by our tests."], "caution": "Some of these results are doubtful; see the notes after them.", "values": {"host_band_gap_eV": 10.16, "stable_charges": [1, -1], "transition_levels": [{"charges": "+1/-1", "above_valence_band_eV": 6.83, "below_conduction_band_eV": 3.33}]}, "structure": {"cell": {"a": 7.199, "c": 6.981}, "sites": [["Ba", "3a", 0, 0, 0], ["Si", "3b", 0, 0, 0.5], ["F", "18h", 0.1099, 0.8901, 0.643]], "relaxed_in": "r²SCAN", "starting_structure": "a measured one from the Crystallography Open Database"}, "ground_state": {"method": "r²SCAN", "program": "our DFT code", "energy_above_hull_meV_per_atom": 0, "magnetic_order": "none"}, "notes_on_the_results": {"notes": ["VASP then ran HSE06 on three of the defect's structures and on the perfect cell, with the atoms held. Those are the states that were stable in r²SCAN or might become so, and the hybrid hasn't tested any other charge. The valence-band top is the perfect cell's highest level, moved by r²SCAN's step from its k-point to the true top, and the gap of 10.2 eV is HSE06's by our DFT code.", "As the Fermi level rises through the gap, the defect's charge goes from +1 to −1. (+1/−1) lies 6.83 eV above the valence-band top and 3.33 eV below the conduction-band bottom. It takes more than one electron at once (negative U), and there the charge 0 lies 0.98 eV higher.", "Counting from the valence-band top, the study from r²SCAN's energies, in the same gap, has (+1/−1) at 6.69 eV.", "At a charge of +1, it has 6 F at 1.62 Å, where Si had 6 F at 1.69 Å. At a charge of −1, it has 4 F at 1.68 to 1.97 Å, where Si had 6 F at 1.69 Å (of which 2 F are now 2.28 to 2.36 Å away), and 2 F atoms have moved 0.7 to 0.8 Å away from the defect's site.", "HSE06 often makes so wide a gap too narrow, by a few tenths of an eV or, in the widest, by over 2 eV, so levels may lie further from one edge or both than is given, and one just inside the true gap may be missed."]}, "run_times": {"this_property": ["Our DFT code, r²SCAN single point (8 atoms, 100 k-points): 5 s on 4 vCPUs (AMD EPYC).", "Our DFT code, HSE06 single point (8 atoms, 54 k-points): 10 s on 16 vCPUs (AMD EPYC).", "Our DFT code, r²SCAN single point with band energies (8 atoms, 160 k-points, bands at 4 k-points): 6 s on 4 vCPUs (AMD EPYC).", "Our DFT code, r²SCAN DFPT Γ-point phonons, permittivity and Born charges with their ground state (8 atoms, 100 k-points, further k-points of its own for the field's response): 11 s on 16 vCPUs (AMD EPYC).", "pydefect, finite-size charge corrections, 11 runs: 2 to 3 s each on 4 vCPUs (AMD EPYC), summing to 27 s.", "Its runs, timed or not, include those on the perfect crystal, and the semilocal search for the defect's structures."]}}